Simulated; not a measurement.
{"formula": "Rb2O", "space_group": "Fm-3m", "property": "effective masses", "method": {"name": "r²SCAN+rVV10 without spin–orbit coupling or phonons, as the bare bands' conductivity masses, averaged over each edge's carriers at 300 K", "program": "The DFT code and BoltzTraP2 26.3.1"}, "notes": ["The distance to the next band is the least at one k-point, among the states within 0.1 eV of the edge.", "The remaining notes are on the crystal's structure and ground state.", "The gap in r²SCAN+rVV10 is typically 20 to 30% too narrow, by our tests."], "caution": "Some of these results are doubtful; see the notes after them.", "values": {"electron_mass_mₑ": 0.37, "electron_density_of_states_mass_mₑ": 0.36, "effective_density_of_conduction_states_at_300_K_per_cm3": 5.5e+18, "conduction_bottom_at": "Γ", "distance_to_the_next_conduction_band_eV": 3.11, "hole_mass_mₑ": 4.1, "hole_density_of_states_mass_mₑ": 14, "effective_density_of_valence_states_at_300_K_per_cm3": 1.3e+21, "valence_top_at": "X", "distance_to_the_next_valence_band_eV": 0.0}, "structure": {"cell": {"a": 6.692}, "sites": [["Rb", "8c", 0.25, 0.25, 0.25], ["O", "4a", 0, 0, 0]], "relaxed_in": "r²SCAN+rVV10", "starting_structure": "a measured one from the Crystallography Open Database"}, "ground_state": {"method": "r²SCAN+rVV10", "program": "dft", "energy_above_hull_meV_per_atom": 0, "magnetic_order": "none"}, "notes_on_the_results": {"notes": ["Two bands meet at the valence top."], "on_the_method": {"known_error": "We have no test on bands as narrow as its holes', whose masses depend strongly on the functional, and whose real carriers often hop as small polarons, while in our tests the electrons' masses of 12 semiconductors were 8% off HSE06's."}}, "run_times": {"this_property": ["r²SCAN+rVV10 single point with band energies, 6 runs (3 atoms, 5×5×5 k-mesh): from 2 s (bands at 35 k-points) to 9 s (bands at 320 k-points) on 4 vCPUs (AMD EPYC), summing to 33 s.", "BoltzTraP2, band interpolation and Boltzmann transport (3 atoms, 4 bands, 280 irreducible k-points): 21 s on 4 vCPUs (AMD EPYC).", "Together these used 3.6 vCPU-minutes."]}}